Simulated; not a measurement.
{"formula": "K2PtCl6", "space_group": "Fm-3m", "property": "point defect", "of": {"defect": "interstitial Li"}, "method": {"name": "HSE06 supercell at one k-point, with the atoms held where r²SCAN+rVV10 left them after a search in PBEsol, and corrected for its size", "program": "VASP 6.6.1, with our DFT code for the band gap and the permittivities, and pydefect 0.10.1 for the correction"}, "notes": ["Charges from +1 to −3 were calculated, in a supercell of 54 atoms whose images lie 11.8 Å apart. There, at one mean-value k-point, away from Γ, VASP relaxed eleven defect structures with PBEsol, and then, with r²SCAN+rVV10, the best at each charge that the defect held. A relaxation stops, often at its first step in the second functional, once it is predicted to gain under 4 meV more in the first or 8 meV in the second, and that gain is counted. One that runs out of steps may have up to 50 meV left. The size correction (after Kumagai and Oba) uses a static permittivity of 6.7.", "Only its likeliest places were calculated, so a lower one may have been missed. Only the nearest neighbours are listed, so longer bonds may be left out.", "In such a compound of Pt, HSE06's gap may be too wide as well as too narrow, and the levels' depths err with it.", "The remaining notes are on the crystal's structure and ground state.", "In our tests on compounds of Rh, Ir, Pd, Pt or Au with oxygen or a halogen, the gap in r²SCAN+rVV10 was typically 30 to 50% narrower than HSE06's, which may itself be too wide.", "With spin–orbit coupling a gap in r²SCAN+rVV10 is usually too narrow, so it needn't be nearer the real one than the gap without."], "caution": "Some of these results are doubtful; see the notes after them.", "values": {"host_band_gap_eV": 3.07, "stable_charges": [1, 0], "further_charges_may_be_stable": true, "transition_levels": [{"charges": "+1/0", "above_valence_band_eV": null, "below_conduction_band_eV": null}]}, "structure": {"cell": {"a": 9.661}, "sites": [["K", "8c", 0.25, 0.25, 0.25], ["Pt", "4a", 0, 0, 0], ["Cl", "24e", 0.2407, 0, 0]], "relaxed_in": "r²SCAN+rVV10", "starting_structure": "a measured one from the Crystallography Open Database"}, "ground_state": {"method": "r²SCAN+rVV10", "program": "our DFT code", "energy_above_hull_meV_per_atom": 0, "magnetic_order": "none"}, "notes_on_the_results": {"notes": ["VASP then ran HSE06 on two of the defect's structures and on the perfect cell, with the atoms held. Those are the states that were stable in r²SCAN or might become so, and the hybrid hasn't tested any other charge. The valence-band top is the perfect cell's highest level, moved by r²SCAN's step from its k-point to the true top, and the gap of 3.1 eV is HSE06's by our DFT code. These values leave out spin–orbit coupling, which narrows the ground state's gap by 0.13 eV.", "As the Fermi level rises through the gap, the defect's charge goes from +1 to 0. (+1/0) isn't settled: at a charge of 0, the study in r²SCAN, with self-interaction taken out, traps its electron, and the hybrid binds it less than that study does, and by under 0.6 eV if at all, on a structure from that study. It isn't known whether the defect can turn negative.", "Counting from the valence-band top, the study from r²SCAN+rVV10's energies, in the same gap, has (+1/0) at 2.14 eV. That study's energy at a charge of 0 isn't plain r²SCAN's, whose self-interaction tends to spread a carrier. The trapped electron's energy is taken from its orbital, as calculated in the same structure without that carrier.", "At a charge of +1, it has 6 Cl at 2.45 to 2.52 Å.", "With self-interaction taken out, the study in r²SCAN traps an electron 0.92 eV from the conduction-band bottom, at a charge of 0. Methods can differ by half an eV or more on such a carrier, even on one structure.", "These further numbers aren't settled. A state at a charge of 0 isn't counted, since a carrier is bound less than in r²SCAN with its self-interaction taken out. If it is counted, then by HSE06's own states, at +1 and 0, (+1/0) lies 0.28 eV below the conduction-band bottom.", "No starting structure put a second electron into the first one's distortion, so a state with two may lie lower than any here, which would deepen its level or add one.", "The remaining notes are on the crystal's structure and ground state.", "An estimate puts this formula's other structure higher. It rests on a stored DFT result in our DFT code's r²SCAN, shifted by a fit to the scale of our DFT code's r²SCAN+rVV10. Only the shift depends on a structure that a learned potential relaxed."], "on_the_method": {"known_error": "This sort of defect wasn't checked systematically, but donors' levels deeper than 0.1 eV were 0.3 eV from measured ones on average, and anion vacancies' 0.5 eV."}}, "run_times": {"this_property": ["Our DFT code, r²SCAN single point, 2 runs (9 atoms): 4 s (4×4×4 k-mesh) and 6 s (6×6×6 k-mesh) on 4 vCPUs (AMD EPYC).", "Our DFT code, r²SCAN single point with band energies, 2 runs (9 atoms, 4×4×4 k-mesh): 5 s (bands at 20 k-points) and 6 s (bands at 3 k-points) on 4 vCPUs (AMD EPYC).", "Our DFT code, HSE06 single point (9 atoms, 4×4×4 k-mesh): 14 s on 16 vCPUs (Intel Xeon).", "Our DFT code, r²SCAN single point with band energies (9 atoms, 5×5×5 k-mesh, bands at 4 k-points): 5 s on 4 vCPUs (Intel Xeon).", "Our DFT code, r²SCAN DFPT Γ-point phonons, permittivity and Born charges with their ground state (9 atoms, 4×4×4 k-mesh, further k-points of its own for the field's response): 19 s on 16 vCPUs (Intel Xeon).", "pydefect, finite-size charge corrections, 18 runs: 1 to 3 s each on 4 vCPUs, summing to 43 s.", "Its runs, timed or not, include those on the perfect crystal, and the semilocal search for the defect's structures."]}}